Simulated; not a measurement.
{"series": "Wurtzites with 4 Y on cation sites, in a cell of 48 formula units, as a film at 0% strain", "what_changes": "the host", "about": "These values are gathered from the members' own records, and the series may have further members that aren't given here. A pair of members is compared in the methods that have both. The methods disagree on it if two put it in opposite orders, each by more than any stated margin, and it's otherwise too close to tell if one is within that margin. Signs are counted likewise. A percentage is null where the mean size is within the margin. Agreement between methods doesn't show that they're right.", "quantities": [{"quantity": "the wurtzite phase's gap, in eV", "methods_and_checks": ["DFT, from structures that the learned potential PET-MAD proposed. Each semilocal functional has its own relaxations, and any other method is a single point on those of r²SCAN+rVV10. A film is a bulk cell, strained from its own composition's stress-free wurtzite phase. The gap counts a defect's level. The nearest checks against measurements follow. The HSE06 gap, against AlScN, AlBN, AlYN and ZnMgO films: 12% off on 13 values (mark 10%); the changes are 39% off; 7 of 8 go the right way. This missed our marks."], "members": [{"member": "AlN", "r²SCAN+rVV10": 4.18, "r²SCAN": 4.2, "PBEsol": 3.5, "LDA": 3.72, "HSE06": 4.96}, {"member": "GaN", "r²SCAN+rVV10": 2.35, "r²SCAN": 2.34, "PBEsol": 1.9, "LDA": 2.13, "HSE06": 3.21}, {"member": "Al0.75Sc0.25N", "r²SCAN+rVV10": 3.63, "r²SCAN": 3.66, "PBEsol": 3.17, "LDA": 3.13, "HSE06": 4.5}, {"member": "Al0.67Sc0.33N", "r²SCAN+rVV10": 3.49, "r²SCAN": 3.52, "PBEsol": 3.06, "LDA": 3.04, "HSE06": 4.33}], "agreement": {"margin": 0.03, "all methods": {"on_each_member's_sign": {"agree": 4, "disagree": 0}, "on_each_pair's_order": {"agree": 6, "disagree": 0}}, "r²SCAN against r²SCAN+rVV10": {"on_each_member's_sign": {"agree": 4, "disagree": 0}, "on_each_pair's_order": {"agree": 6, "disagree": 0}, "mean_difference": 0.0175, "mean_absolute_difference_as_percent_of_the_mean_size": 0.7, "mean_absolute_difference_in_changes_between_members_as_percent_of_their_mean_size": 2.3}, "PBEsol against r²SCAN+rVV10": {"on_each_member's_sign": {"agree": 4, "disagree": 0}, "on_each_pair's_order": {"agree": 6, "disagree": 0}, "mean_difference": -0.505, "mean_absolute_difference_as_percent_of_the_mean_size": 14.8, "mean_absolute_difference_in_changes_between_members_as_percent_of_their_mean_size": 13.5}, "LDA against r²SCAN+rVV10": {"on_each_member's_sign": {"agree": 4, "disagree": 0}, "on_each_pair's_order": {"agree": 6, "disagree": 0}, "mean_difference": -0.407, "mean_absolute_difference_as_percent_of_the_mean_size": 11.9, "mean_absolute_difference_in_changes_between_members_as_percent_of_their_mean_size": 15.1}, "HSE06 against r²SCAN+rVV10": {"on_each_member's_sign": {"agree": 4, "disagree": 0}, "on_each_pair's_order": {"agree": 6, "disagree": 0}, "mean_difference": 0.838, "mean_absolute_difference_as_percent_of_the_mean_size": 24.5, "mean_absolute_difference_in_changes_between_members_as_percent_of_their_mean_size": 5.2}}}, {"quantity": "the barrier to uniform reversal by the layered hexagonal structure, in meV per formula unit", "methods_and_checks": ["DFT, from structures that the learned potential PET-MAD proposed. Each semilocal functional has its own relaxations, and any other method is a single point on those of r²SCAN+rVV10. A film is a bulk cell, strained from its own composition's stress-free wurtzite phase. A barrier is its top over the starting state, so it leaves out the larger climb from any lower structure on the way. Barriers have no measured values. The nearest checks against measurements follow, for r²SCAN+rVV10. The steepest slope of a uniform reversal's energy against its polarisation, in stress-free cells, against alloy films' coercive fields: 4.0 times as large on 9 values (mark 50%). This missed our marks. In clamped AlScN it's 6 times. Films switch by nuclei and moving walls. That slope's relative changes, against those of coercive fields: the changes are 39% off; 12 of 14 go the right way. This met our marks."], "members": [{"member": "AlN", "r²SCAN+rVV10": 408.0, "r²SCAN": 412.1, "PBEsol": 366.5, "LDA": 374.9, "HSE06": 401.5}, {"member": "GaN", "r²SCAN+rVV10": 507.9, "r²SCAN": 499.2, "PBEsol": 481.0, "LDA": 505.9, "HSE06": 505.6}, {"member": "Al0.75Sc0.25N", "r²SCAN+rVV10": 275.1, "r²SCAN": 283.7, "PBEsol": 230.3, "LDA": 228.8, "HSE06": 270.7}, {"member": "Al0.67Sc0.33N", "r²SCAN+rVV10": 223.3, "r²SCAN": 234.4, "PBEsol": 179.3, "LDA": 173.5, "HSE06": 220.3}], "agreement": {"margin": 2.0, "all methods": {"on_each_member's_sign": {"agree": 4, "disagree": 0}, "on_each_pair's_order": {"agree": 6, "disagree": 0}}, "r²SCAN against r²SCAN+rVV10": {"on_each_member's_sign": {"agree": 4, "disagree": 0}, "on_each_pair's_order": {"agree": 6, "disagree": 0}, "mean_difference": 3.77, "mean_absolute_difference_as_percent_of_the_mean_size": 2.3, "mean_absolute_difference_in_changes_between_members_as_percent_of_their_mean_size": 6.5}, "PBEsol against r²SCAN+rVV10": {"on_each_member's_sign": {"agree": 4, "disagree": 0}, "on_each_pair's_order": {"agree": 6, "disagree": 0}, "mean_difference": -39.3, "mean_absolute_difference_as_percent_of_the_mean_size": 11.1, "mean_absolute_difference_in_changes_between_members_as_percent_of_their_mean_size": 5.7}, "LDA against r²SCAN+rVV10": {"on_each_member's_sign": {"agree": 4, "disagree": 0}, "on_each_pair's_order": {"agree": 6, "disagree": 0}, "mean_difference": -32.8, "mean_absolute_difference_as_percent_of_the_mean_size": 9.3, "mean_absolute_difference_in_changes_between_members_as_percent_of_their_mean_size": 15.9}, "HSE06 against r²SCAN+rVV10": {"on_each_member's_sign": {"agree": 4, "disagree": 0}, "on_each_pair's_order": {"agree": 6, "disagree": 0}, "mean_difference": -4.05, "mean_absolute_difference_as_percent_of_the_mean_size": 1.1, "mean_absolute_difference_in_changes_between_members_as_percent_of_their_mean_size": 1.4}}}, {"quantity": "the barrier on the lowest free path found, in meV per formula unit", "methods_and_checks": ["DFT, from structures that the learned potential PET-MAD proposed. Each semilocal functional has its own relaxations, and any other method is a single point on those of r²SCAN+rVV10. A film is a bulk cell, strained from its own composition's stress-free wurtzite phase. A barrier is its top over the starting state, so it leaves out the larger climb from any lower structure on the way. On a free path the rows of atoms needn't reverse in step, so its barrier depends on the cell's size. The main method is r²SCAN+rVV10. The other methods have only the saddle that is highest in the main one. Barriers have no measured values. The nearest checks against measurements follow, for r²SCAN+rVV10. The steepest slope of a uniform reversal's energy against its polarisation, in stress-free cells, against alloy films' coercive fields: 4.0 times as large on 9 values (mark 50%). This missed our marks. In clamped AlScN it's 6 times. Films switch by nuclei and moving walls. That slope's relative changes, against those of coercive fields: the changes are 39% off; 12 of 14 go the right way. This met our marks."], "members": [{"member": "AlN", "r²SCAN+rVV10": 74.8, "r²SCAN": 71.2, "PBEsol": 73.8, "LDA": 76.8, "HSE06": 71.7}, {"member": "GaN", "r²SCAN+rVV10": 101.9, "r²SCAN": 95.6, "PBEsol": 95.8, "LDA": 102.9, "HSE06": 93.1}, {"member": "Al0.75Sc0.25N", "r²SCAN+rVV10": 65.4, "r²SCAN": 62.4, "PBEsol": 62.0, "LDA": 64.8, "HSE06": 61.6}, {"member": "Al0.67Sc0.33N", "r²SCAN+rVV10": 67.6, "r²SCAN": 65.4, "PBEsol": 61.6, "LDA": 63.6, "HSE06": 63.0}], "agreement": {"margin": 2.0, "all methods": {"on_each_member's_sign": {"agree": 4, "disagree": 0}, "on_each_pair's_order": {"agree": 5, "disagree": 0, "too_close_to_tell": 1}}, "r²SCAN against r²SCAN+rVV10": {"on_each_member's_sign": {"agree": 4, "disagree": 0}, "on_each_pair's_order": {"agree": 6, "disagree": 0}, "mean_difference": -3.78, "mean_absolute_difference_as_percent_of_the_mean_size": 4.9, "mean_absolute_difference_in_changes_between_members_as_percent_of_their_mean_size": 11.1}, "PBEsol against r²SCAN+rVV10": {"on_each_member's_sign": {"agree": 4, "disagree": 0}, "on_each_pair's_order": {"agree": 5, "disagree": 0, "too_close_to_tell": 1}, "mean_difference": -4.13, "mean_absolute_difference_as_percent_of_the_mean_size": 5.3, "mean_absolute_difference_in_changes_between_members_as_percent_of_their_mean_size": 15.3}, "LDA against r²SCAN+rVV10": {"on_each_member's_sign": {"agree": 4, "disagree": 0}, "on_each_pair's_order": {"agree": 5, "disagree": 0, "too_close_to_tell": 1}, "mean_difference": -0.4, "mean_absolute_difference_as_percent_of_the_mean_size": 2.5, "mean_absolute_difference_in_changes_between_members_as_percent_of_their_mean_size": 16.8}, "HSE06 against r²SCAN+rVV10": {"on_each_member's_sign": {"agree": 4, "disagree": 0}, "on_each_pair's_order": {"agree": 5, "disagree": 0, "too_close_to_tell": 1}, "mean_difference": -5.08, "mean_absolute_difference_as_percent_of_the_mean_size": 6.6, "mean_absolute_difference_in_changes_between_members_as_percent_of_their_mean_size": 15.3}}}, {"quantity": "the polarisation that reverses by the layered hexagonal structure, in μC/cm²", "methods_and_checks": ["DFT, from structures that the learned potential PET-MAD proposed. Each semilocal functional has its own relaxations, and any other method is a single point on those of r²SCAN+rVV10. A film is a bulk cell, strained from its own composition's stress-free wurtzite phase. The nearest checks against measurements follow, for r²SCAN+rVV10. The polarisation, against the remanent one of AlScN, AlBN, AlYN, AlGdN, GaScN and ZnMgO films: 7% off on 15 values (mark 10%); the changes are 37% off; 6 of 6 go the right way. This met our marks."], "members": [{"member": "AlN", "r²SCAN+rVV10": 126.9, "r²SCAN": 126.7, "PBEsol": 125.7, "LDA": 127.7}, {"member": "GaN", "r²SCAN+rVV10": 127.2, "r²SCAN": 126.6, "PBEsol": 127.0, "LDA": 129.5}, {"member": "Al0.75Sc0.25N", "r²SCAN+rVV10": 108.8, "r²SCAN": 109.3, "PBEsol": 107.0, "LDA": 107.7}, {"member": "Al0.67Sc0.33N", "r²SCAN+rVV10": 101.5, "r²SCAN": 102.5, "PBEsol": 98.9, "LDA": 98.7}], "agreement": {"margin": 0.3, "all methods": {"on_each_member's_sign": {"agree": 4, "disagree": 0}, "on_each_pair's_order": {"agree": 5, "disagree": 0, "too_close_to_tell": 1}}, "r²SCAN against r²SCAN+rVV10": {"on_each_member's_sign": {"agree": 4, "disagree": 0}, "on_each_pair's_order": {"agree": 5, "disagree": 0, "too_close_to_tell": 1}, "mean_difference": 0.175, "mean_absolute_difference_as_percent_of_the_mean_size": 0.5, "mean_absolute_difference_in_changes_between_members_as_percent_of_their_mean_size": 5.8}, "PBEsol against r²SCAN+rVV10": {"on_each_member's_sign": {"agree": 4, "disagree": 0}, "on_each_pair's_order": {"agree": 5, "disagree": 0, "too_close_to_tell": 1}, "mean_difference": -1.45, "mean_absolute_difference_as_percent_of_the_mean_size": 1.2, "mean_absolute_difference_in_changes_between_members_as_percent_of_their_mean_size": 8.2}, "LDA against r²SCAN+rVV10": {"on_each_member's_sign": {"agree": 4, "disagree": 0}, "on_each_pair's_order": {"agree": 5, "disagree": 0, "too_close_to_tell": 1}, "mean_difference": -0.2, "mean_absolute_difference_as_percent_of_the_mean_size": 1.5, "mean_absolute_difference_in_changes_between_members_as_percent_of_their_mean_size": 18.1}}}]}